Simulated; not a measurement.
{"formula": "CaGaO(BO3)", "space_group": "Ccc2", "property": "self-trapping of a carrier as a small polaron", "of": {"carrier": "electron"}, "method": {"name": "r²SCAN supercell at one k-point, searched from several distortions in PBEsol, with the carrier's self-interaction avoided by taking its energy from an orbital of the distorted, neutral cell and its forces from a run with a twentieth of it, and corrected for the cell's size", "program": "VASP 6.6.1, with our DFT code for the permittivities, and pydefect 0.10.1 for the correction", "known_error": "In 34 cases in oxides and halides, of which only three were free holes, it agreed with measurement on whether a carrier traps itself."}, "notes": ["A starting distortion around a single atom was calculated for Ga and Ca, and for no other element.", "The remaining notes are on the crystal's structure and ground state.", "The gap in r²SCAN is typically 20 to 30% too narrow, by our tests."], "values": {"trapping_energy_eV": 0.0}, "structure": {"cell": {"a": 8.302, "b": 15.485, "c": 5.846}, "sites": [["Ca", "8d", 0.1421, 0.0909, 0], ["Ga", "8d", 0.0178, 0.2941, 0.2731], ["B", "8d", 0.24, 0.3917, 0.5401], ["O", "8d", 0.0368, 0.2288, 0.0182], ["O", "8d", 0.129, 0.0569, 0.5735], ["O", "8d", 0.1528, 0.3701, 0.7333], ["O", "8d", 0.1971, 0.3641, 0.3229]], "relaxed_in": "r²SCAN", "starting_structure": "a measured one from the Crystallography Open Database"}, "ground_state": {"method": "r²SCAN", "program": "our DFT code", "energy_above_hull_meV_per_atom": 10, "magnetic_order": "none"}, "notes_on_the_results": {"notes": ["The supercell has 84 atoms, and its images lie 10.2 Å apart. In that cell, at one mean-value k-point, away from Γ, VASP relaxed three starting distortions with PBEsol, and then with r²SCAN the two lowest that stayed localised and the likeliest that didn't. In r²SCAN, at that k-point, the undistorted cell's lowest empty orbital is 57% on O, 30% on Ga and 10% on Ca, counting only what lies within spheres about the atoms, which would miss much of it if it is s-like. The electron's level is the energy of the lowest empty orbital of the distorted, neutral cell.", "A localised electron is only metastable, and costs 0.06 eV more than a free one at the conduction-band bottom. So the trapping energy is given as 0, though that cost is within this method's error. Its level lies 2.15 eV below that edge, and the distortion costs 2.21 eV.", "24% of its orbital is on one Ga, with 39% in all on three O and 15% on another Ga nearby. The first Ga's 4 bonds to O, of 1.81 to 1.87 Å, lengthen by between 0.07 and 0.12 Å. The Ga moves 0.25 Å relative to those neighbours.", "These energies already include pydefect's correction for the cell's small size, mostly for the ions' polarisation beyond it. It lowers the electron's energy by 0.41 eV and deepens its level by 0.81 eV, but those parts depend on the supercell, and only the totals belong to the crystal. The correction uses a high-frequency permittivity of 2.6 to 2.8 by axis, and a static permittivity of 5.7 to 8.0 by axis."]}, "run_times": {"this_property": ["Our DFT code, r²SCAN single point (28 atoms, 24 k-points): 9 s on 4 vCPUs (Intel Xeon 6975P-C).", "Our DFT code, r²SCAN DFPT Γ-point phonons, permittivity and Born charges with their ground state (28 atoms, 24 k-points, further k-points of its own for the field's response): 82 s on 16 vCPUs (AMD EPYC).", "pydefect, finite-size charge corrections, 4 runs: 5 to 8 s each on 4 vCPUs (AMD EPYC), summing to 24 s."]}}